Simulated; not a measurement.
{"material": "amorphous Si₃₉Al₃₆B₂₅ oxide", "nominal_atomic_percent": {"Al": 13.36, "B": 9.28, "O": 62.89, "Si": 14.47}, "how_its_cells_were_made": "The learned potential PET-MAD-S 1.6 cooled 6 melts of about 98 atoms (starting temperature 4200 to 4500 K) at 110 to 120 K/ps, with its pressure corrected to DFT's, to 45% of their starting temperature, and then to 300 K in a few ps. VASP, in r²SCAN+rVV10 without spin, then relaxed each glass's atoms and volume at 0 K. Springs kept the hot anions from pairing. So fast a quench leaves more disorder than a real glass has, and the composition may really crystallise or unmix.", "cell": "Number 2 of 6. One cell's values scatter about the glass's.", "atoms_in_the_cell": {"Al": 13, "B": 9, "O": 61, "Si": 14}, "structure": {"method": "A learned potential's quench, last relaxed in r²SCAN+rVV10 by our DFT code.", "cubic_cell_side_angstrom": 11.039, "positions_angstrom": {"Al": [[1.77, 6.73, 2.37], [10.68, 4.92, 1.04], [3.36, 9.88, 5.9], [10.37, 8.64, 9.55], [2.79, 0.64, 0.71], [6.17, 7.49, 1.47], [2.47, 4.44, 3.77], [8.14, 0.8, 7.41], [4.82, 2.64, 2.34], [3.94, 2.81, 10.36], [3.48, 2.45, 5.36], [1.67, 10.11, 9.06], [3.69, 9.44, 2.7]], "B": [[8.97, 8.84, 0.9], [2.28, 7.6, 9.25], [10.81, 3.61, 3.35], [10.96, 0.76, 1.13], [1.84, 0.6, 6.62], [1.23, 2.66, 10.97], [9.92, 10.21, 2.71], [7.25, 1.81, 3.82], [2.88, 5.18, 9.51]], "O": [[9.34, 2.27, 6.81], [3.73, 3.06, 3.72], [1.11, 3.56, 3.18], [2.67, 8.14, 2.56], [1.12, 8.35, 9.17], [10.69, 1.95, 9.03], [3.42, 8.29, 8.93], [4.74, 6.79, 0.76], [4.64, 9.57, 7.02], [8.18, 0.78, 3.82], [3.65, 6.02, 4.97], [0.36, 3.95, 7.46], [2.41, 8.42, 5.54], [7.2, 6.29, 9.96], [5.08, 2.46, 9.18], [6.55, 1.29, 7.26], [8.66, 4.67, 6.07], [7.82, 8.06, 0.62], [8.9, 9.65, 1.99], [0.85, 1.49, 6.74], [2.79, 4.49, 8.34], [2.55, 10.69, 10.36], [1.45, 6.15, 4.07], [7.14, 6.04, 1.66], [6.2, 8.35, 8.76], [4.68, 6.91, 7.15], [10.31, 3.14, 4.59], [7.44, 6.47, 7.39], [3.2, 10.93, 2.16], [5.77, 7.53, 4.79], [10.89, 10.39, 9.23], [4.04, 1.95, 0.86], [10.92, 11.03, 2.23], [2.03, 10.5, 7.35], [9.96, 4.05, 2.41], [2.31, 3.81, 5.69], [6.05, 5.14, 5.65], [10.08, 8.73, 0.19], [8.94, 8.06, 8.81], [1.08, 1.5, 0.86], [7.56, 2.81, 4.74], [2.26, 2.4, 10.12], [3.0, 5.35, 2.18], [0.51, 6.35, 1.36], [5.55, 8.79, 2.5], [1.63, 6.17, 6.68], [4.41, 9.8, 4.38], [2.24, 6.35, 9.72], [3.65, 4.66, 10.57], [9.37, 5.55, 0.08], [9.93, 0.8, 0.23], [6.16, 1.82, 3.06], [6.75, 3.85, 7.77], [4.57, 2.74, 6.6], [8.74, 10.71, 6.28], [8.53, 0.46, 9.05], [0.54, 3.76, 0.06], [2.83, 0.72, 5.63], [5.18, 4.14, 1.51], [9.88, 9.97, 4.06], [7.21, 9.58, 4.52]], "Si": [[7.5, 7.34, 8.75], [1.79, 4.59, 7.03], [8.51, 10.52, 4.73], [8.01, 6.26, 0.33], [5.81, 8.98, 4.14], [5.71, 2.57, 7.71], [10.85, 2.45, 7.51], [4.21, 5.31, 1.07], [9.96, 0.64, 9.67], [7.23, 5.01, 6.77], [5.07, 6.39, 5.67], [2.23, 6.86, 5.32], [8.96, 3.24, 5.41], [4.79, 8.32, 7.98]]}}, "density": {"method": "The volume that VASP's r²SCAN+rVV10 gave after the learned potential's quench.", "known_error": "It was 4% from the measured density (root mean square) in 45 oxide glasses and dense films.", "g_per_cm3": 2.24}, "thermal_conductivity": {"method": "Calculated by the harmonic theory of Allen and Feldman, in r²SCAN+rVV10 without spin, by our plane-wave PAW DFT code. That relaxed the cell's atoms again at its volume, to 0.003 eV/Å, and found its force constants by perturbation theory, at 500 eV and Γ. They were interpolated to 4×4×4 wavevectors, with the long-ranged forces of the Born charges. A mode's diffusivity sums its couplings to the others by the heat flux, and we gave that sum's delta function a Gaussian's standard deviation of 1.7 meV, which is four spacings of the lower half of the modes. The modes have Bose–Einstein statistics, and the structure is frozen at every temperature. Anharmonicity, the long free paths of sound waves, any electrons' heat and a film's interfaces are left out.", "known_error": "It usually reads low, and it failed its check on films. For about 55 bulk oxide glasses at room temperature, it gave a median 0.8 of the measured value, and 0.65 to 1.1 for eight in ten. About a quarter of those were measured as diffusivities, which we multiplied by our own heat capacities. For 19 oxide and nitride films the median was 0.8 too, but that range was 0.5 to 1.6, and it predicted the changes between one laboratory's films no better than assuming none. In–Zn and In–Ga–Zn oxides read 0.45 to 0.75, and no oxide of Hf or Zr could be checked. Other temperatures are nearly unchecked, and the cold values can be much lower still, as Si₃N₄'s was at 100 K.", "at_300_k_w_per_m_k": 0.823, "along_x_y_and_z_at_300_k_w_per_m_k": [0.853, 0.818, 0.799], "by_temperature_w_per_m_k": {"100 K": 0.409, "150 K": 0.568, "200 K": 0.681, "250 K": 0.762, "300 K": 0.823, "400 K": 0.906, "500 K": 0.958, "600 K": 0.992}}, "dielectric_response": {"method": "Perturbation theory in r²SCAN+rVV10 by our DFT code, on a shifted 2×2×2 mesh, with the ions' part from the harmonic modes at Γ. One soft mode can dominate that part in a cell.", "known_error": "These weren't themselves checked against measurements. In 356 oxide cells both constants were a median 2% above those of a method in VASP, whose static constant erred by about 25% against measured oxides. That one was 1.6 to 1.8 times too high for five of nine films with much La or Zr, and only 0.4 to 0.6 of the four highest measured constants, those of Nb₂O₅, SrTa₂O₆, LaLuO₃ and a bismuth borate.", "electronic_dielectric_constant": 2.24, "static_dielectric_constant": 4.81, "mean_born_charges_e": {"Al": 2.66, "B": 2.19, "O": -1.61, "Si": 3.12}}, "run_times": ["r²SCAN+rVV10 relaxation, perturbation theory with a field and Allen–Feldman sums in our DFT code (97 atoms): 405 s on 16 vCPUs (AMD EPYC)."]}